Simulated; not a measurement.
{"formula": "Th2Ta2O9", "space_group": "C222_1", "property": "effective masses", "method": {"name": "r²SCAN without spin–orbit coupling or phonons, as the bare bands' conductivity masses, averaged over each edge's carriers at 300 K", "program": "The DFT code and BoltzTraP2 26.3.1"}, "notes": ["A carrier's mass is the harmonic mean over directions.", "The distance to the next band is the least at one k-point, among the states within 0.1 eV of the edge.", "In reality an actinide's 5f bands are much changed by spin–orbit coupling and by correlation, which are left out, so the figures for any edge that is made of them are only a rough guide.", "Coordinates of k are in the reciprocal axes of the conventional cell.", "The remaining notes are on the crystal's structure and ground state.", "In a wide-gap oxide of Ti, V, Nb, Ta, Mo or W, the gap in r²SCAN is typically 0 to 15% below the measured edge of absorption, by our tests.", "With spin–orbit coupling a gap in r²SCAN is usually too narrow, so it needn't be nearer the real one than the gap without."], "caution": "Some of these results are doubtful; see the notes after them.", "structure": {"cell": {"a": 11.643, "b": 15.533, "c": 7.42}, "sites": [["Th", "4b", 0, 0.2058, 0.25], ["Th", "4b", 0, 0.759, 0.25], ["Th", "8c", 0.2378, 0.372, 0.4858], ["Ta", "4a", 0.9919, 0, 0], ["Ta", "4b", 0, 0.5061, 0.25], ["Ta", "8c", 0.2274, 0.3734, -0.0022], ["O", "4a", 0.1749, 0, 0], ["O", "4a", 0.4312, 0, 0], ["O", "4a", 0.8182, 0, 0], ["O", "4b", 0, 0.0291, 0.25], ["O", "8c", 0.0232, 0.124, 0.9657], ["O", "8c", 0.0807, 0.2906, 0.4768], ["O", "8c", 0.1075, 0.3991, 0.7989], ["O", "8c", 0.1208, 0.425, 0.1773], ["O", "8c", 0.1544, 0.2624, 0.0002], ["O", "8c", 0.1827, 0.148, 0.2833], ["O", "8c", 0.1832, 0.1615, 0.7004]], "relaxed_in": "r²SCAN", "starting_structure": "a measured one from the Crystallography Open Database"}, "values": {"electron_mass_mₑ": 2.5, "electron_masses_by_direction_mₑ": {"along c": 1.3, "along a": 3.0, "along b": 9.3}, "electron_density_of_states_mass_mₑ": 2.3, "effective_density_of_conduction_states_at_300_K_per_cm3": 8.9e+19, "conduction_bottom_at": "Γ", "distance_to_the_next_conduction_band_eV": 0.02, "hole_mass_mₑ": 3.2, "hole_masses_by_direction_mₑ": {"along b": 1.7, "along c": 4.5, "along a": 8.1}, "hole_density_of_states_mass_mₑ": 4.2, "effective_density_of_valence_states_at_300_K_per_cm3": 2.1e+20, "valence_top_at": "Γ", "distance_to_the_next_valence_band_eV": 0.02}, "ground_state": {"method": "r²SCAN", "program": "dft", "energy_above_hull_meV_per_atom": 26, "magnetic_order": "none"}, "notes_on_the_results": {"notes": ["With spin–orbit coupling the conduction bottom is at a point near k = (0, 0.17, 0), so the electrons' masses may differ from these.", "The remaining notes are on the crystal's structure and ground state.", "The ground state's band edges weren't searched for again with spin–orbit coupling, so its gap with that may be too wide."], "on_the_method": {"known_error": "We have no test on bands as narrow as its holes', whose masses depend strongly on the functional, and whose real carriers often hop as small polarons."}}, "run_times": {"this_property": ["r²SCAN single point with band energies, 6 runs (52 atoms, 3×3×3 k-mesh): from 18 s (bands at 1 k-point) to 5.9 min (bands at 320 k-points) on 16 vCPUs, summing to 18 min.", "BoltzTraP2, band interpolation and Boltzmann transport (52 atoms, 16 bands, 335 irreducible k-points): 6 s on 4 vCPUs (AMD EPYC).", "Together these used 4.8 vCPU-hours."]}}